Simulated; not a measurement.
{"subject": "Diffusion of one Mg adatom on Si(100)-(2×1), with one H on each dimer atom", "series": ["Adatoms on Si(100)-(2×1), with one H on each dimer atom, in which the adatom changes"], "substrate": "The cell has H₂₄Si₅₆ and one adatom, in 10.87 × 10.87 Å at 90°, and is 25.8 Å high. The slab was cut from the bulk crystal, with 7 atomic layers and an H-capped back. The lowest 2 layers and their H are held. Its lattice constants are r²SCAN+rVV10's. This is the flat monohydride, whereas a wafer that was last cleaned in HF is rougher and richer in H. The clean slab was relaxed in each semilocal method, also from one random shake, which found nothing lower by over 0.02 eV.", "method": {"r²SCAN+rVV10": "Plane-wave PAW in the DFT code, with a cutoff of 510 eV (the middle of a smooth one), 2 × 2 k-points shifted off Γ, Gaussian smearing of 0.01 eV extrapolated to zero, and a dipole correction. Spin is collinear, with a free moment. Each site and saddle is converged to 0.03 eV/Å on DFT's own forces, and each saddle's DFT curvature along its path is negative or nearly zero, unless a doubt says otherwise. Forces had an SCF tolerance of 1e-6 eV an atom, which is looser than the default. Each energy had the default, and the program's search for lower electronic states.", "rev-vdW-DF2": "Converged in the same way in the same cell, with a cutoff of 510 eV. Its points began at r²SCAN+rVV10's, and it had no search of its own for other sites or paths.", "PBEsol": "Converged in the same way in the same cell, with a cutoff of 510 eV. r²SCAN+rVV10's points didn't give its barriers, so it had a search of its own, from those paths.", "HSE06+D3(BJ)": "Single points on r²SCAN+rVV10's structures, at 510 eV, with the search for lower electronic states. D3 has its published weights, under which its coefficients can jump along a path, so the barriers are HSE06's without it. Only each route's highest saddle was repeated.", "search": "The learned potential PET-MAD-S v1.6.0, corrected to this case's 315 r²SCAN+rVV10 points, proposed the structures. From 15 unlike places it found 24 sites and traced 50 paths between sites. Exchange with the surface's atoms isn't covered. Every energy here is DFT's, but which sites a saddle joins, and the stability of each point in other directions, rest on that corrected potential. Two uncorrected potentials also relaxed starts on and between the surface's caps. DFT tried 4 proposals of theirs, which gave no site under the lowest until then. Its last rounds also let routes stop at minima beneath the surface that lie above the lowest site, and those then count among its sites.", "left_out": "The energies have no zero-point or thermal part, and no spin–orbit coupling. The cell is neutral, and the surface has no defects but those named."}, "known_errors": ["Against 87 measured barriers on flat faces, mostly of metals, r²SCAN+rVV10's median error is 26% (0.08 eV), more often too high than too low, which misses our mark of 20%. Between cases that share an adatom or a substrate and differ by over 0.1 eV, it has the right order in 169 of 186 pairs, with a mean error of 47% of the mean difference. The measurements have errors too, and those of different laboratories sometimes differ severalfold. Only 9 of them aren't on metals (Ge(001), Si(001), TiO2(110), graphene), and there the median error is 31% (0.09 eV), or 26% in PBEsol.", "Against 26 measured adsorption energies of metal atoms, nearly all on metals, r²SCAN+rVV10's median error is 26% (0.53 eV; always guessing the measured median gives 15%), and it binds too strongly in 21. That misses our mark of 10%.", "A harder search from other starts, begun on another potential, was made for 19 random cases of this sort (4 slower ones, on the less symmetric faces above all, had not ended, and may do worse). It changed 1 of 18 barriers by over 0.03 eV (+0.12 eV), and 3 more had a value in only one of the searches. Rearranged structures are only met by chance, and it met one over 0.1 eV below the usual search's lowest in 4 of those cases. In one its lowest site was 0.1 eV (3%) lower.", "Thicker or wider slabs of this sort weren't tried with an adatom."], "meanings": "An adsorption energy is from the clean slab and the free atom, and is negative where the atom binds. A barrier for hopping is the highest saddle on the lowest route that was found from the adatom's lowest site to a copy of it, less that site's energy. A structure counts as rearranged, and not as a site, if an atom of the slab has left its place, or if the adatom lies over 2 Å below where it would touch the slab from above (by covalent radii). Hydrogen isn't counted in that height, and at a site the hydrogens may have turned, and one may have left its atom, by up to 4.2 Å.", "doubts": ["Some of these results are doubtful; see the notes after them."], "energies_eV": {"barrier for hopping, in the easiest direction": {"PBEsol": 0.149}, "adsorption energy": {"r²SCAN+rVV10": -0.634, "rev-vdW-DF2": -0.415, "PBEsol": -0.497, "HSE06+D3(BJ)": -0.619}, "adsorption energy in a structure with a surface bond to H opened": {"r²SCAN+rVV10": -0.589, "rev-vdW-DF2": -0.398, "PBEsol": -0.44}}, "not_found": ["The barrier for hopping in the easiest direction isn't given in r²SCAN+rVV10, as its top is on a side trip, and not the saddle by which the atom leaves its site in a dimer. PBEsol's barrier is from another site, in the trough.", "The barrier for hopping in the easiest direction isn't given in rev-vdW-DF2, as its top is on a side trip, and not the saddle by which the atom leaves its site in a dimer. PBEsol's barrier is from another site, in the trough.", "The barrier for hopping in the easiest direction isn't given in HSE06, as its top is on a side trip, and not the saddle by which the atom leaves its site in a dimer. PBEsol's barrier is from another site, in the trough."], "agreement_between_methods": ["The adsorption energy spans 0.219 eV among these 4 methods, or 40% of their mean size.", "The adsorption energy in a structure with a surface bond to H opened spans 0.191 eV among these 3 methods, or 40% of their mean size.", "The separate search in PBEsol found the directions unlike, with a barrier of 0.414 eV in any but the easiest.", "They agree on the sign of each energy that more than one of them gives."], "rates_per_second": {"about": "At 25, 100, 250 and 400 °C, for crossing one copy of that saddle from the site that its barrier counts from, by transition-state theory with no tunnelling or recrossing. The prefactors haven't been checked against measurements, and an error of 0.1 eV in a barrier changes a rate 49-fold at 25 °C and 5.6-fold at 400 °C.", "hopping, in the easiest direction": {"prefactor": "6.2e12, 7.8e12, 1.1e13, 1.4e13 (assumed to be kT/h, so these rates may be tenfold off or more)", "note": "The barrier is under 3 kT from 400 °C in PBEsol. The motion is then no longer by separate hops, and the rate is only a scale.", "PBEsol": "1.9e10, 7.6e10, 4.0e11, 1.1e12"}}, "sites_and_saddles_in_r²SCAN+rVV10": {"lowest site": {"nearest_neighbours_A": "2 Si at 2.52", "height_over_the_clean_slab's_outermost_atom_A": 0.14, "most_displaced_atom_of_the_slab": "H, by 1.93 Å, with its neighbours 1 Si at 1.50 Å", "adatom's_Bader_charge_e": 1.35, "adatom's_Hirshfeld_moment_muB": 0.0, "highest_filled_and_lowest_empty_level_at_the_sampled_k_points_from_the_vacuum_eV": {"r²SCAN+rVV10": [-4.56, -2.81], "HSE06+D3(BJ)": [-4.77, -2.6]}, "atoms_around_the_adatom_A": "Mg 0.00 0.00 0.00; Si -1.50 1.49 -1.36; Si 1.49 -1.50 -1.36; H -2.50 2.49 -0.86; H 2.49 -2.50 -0.87; Si 2.67 0.01 -2.75; Si 0.00 2.67 -2.75; Si -0.01 -2.68 -2.74; Si -2.68 -0.01 -2.74"}, "saddle of the hop, whose barrier isn't given": {"energy_over_the_lowest_site_eV": 1.283, "nearest_neighbours_A": "1 H at 2.03, 1 Si at 2.57, 1 Si at 2.63, 1 Si at 2.80", "height_over_the_clean_slab's_outermost_atom_A": -0.69, "most_displaced_atom_of_the_slab": "H, by 0.86 Å", "adatom's_Bader_charge_e": 1.32, "adatom's_Hirshfeld_moment_muB": 0.0, "highest_filled_and_lowest_empty_level_at_the_sampled_k_points_from_the_vacuum_eV": {"r²SCAN+rVV10": [-4.05, -3.34], "HSE06+D3(BJ)": [-4.2, -3.16]}, "adatom's_rough_share_of_the_motion_along_the_path": 0.06, "atoms_around_the_adatom_A": "Mg 0.00 0.00 0.00; H -1.78 0.79 0.58; Si 1.25 -2.19 -0.50; Si -2.21 1.15 -0.86; Si -0.23 1.99 -1.96; H 1.71 -2.66 0.83; Si 2.64 -0.94 -1.90; Si 1.22 0.51 -3.19; H 1.04 3.32 0.67; Si -2.99 -0.79 -1.95; Si 0.72 3.77 -0.72; Si -0.08 -3.59 -1.85; H 4.06 0.41 0.69; Si -1.52 -2.22 -3.17"}, "other site 1": {"energy_over_the_lowest_site_eV": 0.23, "nearest_neighbours_A": "2 H at 2.03, 2 Si at 2.61, 4 Si at 2.82, 2 Si at 2.97", "height_over_the_clean_slab's_outermost_atom_A": -1.72, "most_displaced_atom_of_the_slab": "Si, by 1.36 Å, with its neighbours 1 H at 1.55, 2 Si at 2.44, 1 Mg at 2.61 Å", "adatom's_Bader_charge_e": 1.62, "adatom's_Hirshfeld_moment_muB": 0.0, "highest_filled_and_lowest_empty_level_at_the_sampled_k_points_from_the_vacuum_eV": {"r²SCAN+rVV10": [-5.31, -3.65]}, "atoms_around_the_adatom_A": "Mg 0.00 0.00 0.00; H -0.95 0.94 1.53; H 0.95 -0.95 1.53; Si -1.80 1.80 0.56; Si 1.80 -1.80 0.56; Si -0.01 2.69 -0.85; Si -2.69 0.01 -0.85; Si 0.01 -2.69 -0.85; Si 2.69 -0.01 -0.85; Si -1.33 -1.33 -2.30; Si 1.33 1.33 -2.30; Si 0.00 0.00 -3.68; Si -3.56 -1.85 0.33; Si -1.85 -3.56 0.33; Si 1.85 3.56 0.33; Si 3.56 1.85 0.33"}, "other site 2": {"energy_over_the_lowest_site_eV": 0.347, "nearest_neighbours_A": "4 H at 2.95, 2 Si at 3.06, 4 Si at 3.50, 1 Si at 3.61", "height_over_the_clean_slab's_outermost_atom_A": -0.24, "most_displaced_atom_of_the_slab": "H, by 0.09 Å", "adatom's_Bader_charge_e": 0.59, "adatom's_Hirshfeld_moment_muB": 0.0, "highest_filled_and_lowest_empty_level_at_the_sampled_k_points_from_the_vacuum_eV": {"r²SCAN+rVV10": [-4.22, -3.46]}, "atoms_around_the_adatom_A": "Mg 0.00 0.00 0.00; H 2.93 -0.16 0.27; H -0.16 2.93 0.27; H 0.15 -2.94 0.26; H -2.94 0.15 0.26; Si 1.41 -1.42 -2.31; Si -1.42 1.41 -2.31; Si 3.26 -0.53 -1.15; Si -0.53 3.26 -1.15; Si 0.52 -3.27 -1.15; Si -3.27 0.52 -1.15; Si -0.01 -0.01 -3.61"}, "structure with a surface bond to H opened": {"found": "Apart from the search, by a relaxation that began with the atom inside such a bond. Here one Si–H bond has gone from 1.49 to 4.27 Å, with that H 1.70 Å from the adatom. Any other method relaxed this structure.", "nearest_neighbours_A": "1 H at 1.70, 1 Si at 2.57", "height_over_the_clean_slab's_outermost_atom_A": 1.0, "most_displaced_atom_of_the_slab": "H, by 2.89 Å, with its neighbours 1 Mg at 1.70 Å", "adatom's_Hirshfeld_moment_muB": 0.0, "atoms_around_the_adatom_A": "Mg 0.00 0.00 0.00; H -0.31 0.65 1.54; Si 0.58 -0.96 -2.32; H 2.92 2.07 -1.01; H -2.73 2.35 -1.01; Si 1.53 0.76 -3.63"}}, "in_the_other_searches": {"PBEsol": {"lowest site": {"nearest_neighbours_A": "4 H at 2.90, 2 Si at 2.99, 1 Si at 3.45, 3 Si at 3.46, 1 Si at 3.52", "size_of_the_adatom's_moment_muB": 0.0}, "saddle of the easiest hop": {"nearest_neighbours_A": "2 H at 2.50, 2 Si at 2.91, 2 Si at 3.01, 1 Si at 3.34", "size_of_the_adatom's_moment_muB": 0.0}}}, "clean_surface": {"band_edges_on_a_Γ_centred_2x2_mesh_from_the_vacuum_eV": {"r²SCAN+rVV10": [-5.19, -3.77], "HSE06+D3(BJ)": [-5.43, -3.59]}, "the_same_at_the_k_points_of_the_adatom's_runs,_which_can_miss_the_edges": {"r²SCAN+rVV10": [-5.24, -3.56], "HSE06+D3(BJ)": [-5.49, -3.37]}}, "free_atom": {"moment_muB": {"r²SCAN+rVV10": 0.0, "rev-vdW-DF2": 0.0, "PBEsol": 0.0, "HSE06+D3(BJ)": 0.0}}, "notes_on_the_results": {"doubts": ["The search's lowest site opens no bond of the surface's caps. A separate start, with the atom inside one of the surface's bonds to H, ended with one Si–H bond open, 0.05 eV higher in r²SCAN+rVV10. That is only a local minimum, and the search itself converged a lower one with such a bond open, 0.13 eV under its lowest site.", "The search in r²SCAN+rVV10 ended with a site or path that DFT hadn't converged and that might change a barrier.", "r²SCAN+rVV10 converged on a lower minimum than the one given, which the search's last paths don't include, so it may have missed a lower site."]}, "run_times": ["r²SCAN+rVV10 relaxation of a clean slab (80 atoms): 49 s on 16 vCPUs (AMD EPYC).", "search for sites and paths on the learned potential PET-MAD-S v1.6.0 (81 atoms): 635 s on 8 vCPUs (AMD EPYC).", "r²SCAN+rVV10 single points that steer the search in the DFT code, 66 runs (81 atoms): 22 to 290 s each on 16 vCPUs (AMD EPYC, AMD EPYC 9755, Intel Xeon, Intel Xeon 6975P-C).", "search for sites and paths on the learned potential PET-MAD-S v1.6.0, corrected to the DFT points so far, 10 runs (81 atoms): 422 to 11,634 s each on 8 vCPUs (AMD EPYC, Intel Xeon).", "r²SCAN+rVV10 points that settle a minimum, and its search for lower states, in the DFT code, 6 runs (81 atoms): 160 to 1,072 s each on 16 vCPUs (AMD EPYC, Intel Xeon).", "r²SCAN+rVV10 points that settle a saddle, and its search for lower states, in the DFT code, 25 runs (81 atoms): 84 to 883 s each on 16 vCPUs (AMD EPYC, AMD EPYC 9755, Intel Xeon, Intel Xeon 6975P-C, Intel Xeon Platinum 8259CL).", "search for sites between the caps, on the learned potential PET-MAD-S v1.6.0 (81 atoms): 59 s on 16 vCPUs (Intel Xeon).", "search for sites between the caps, on the learned potential PET-OMat-S v1.0.0 (81 atoms): 39 s on 16 vCPUs (AMD EPYC).", "search for sites and paths on the learned potential PET-MAD-S v1.6.0, corrected to the DFT points so far, 17 runs (81 atoms): 258 to 3,859 s each on 16 vCPUs (AMD EPYC, Intel Xeon).", "r²SCAN+rVV10 single points that steer the search in the DFT code, 8 runs (81 atoms): 10 to 30 s each on one H100.", "r²SCAN+rVV10 points that settle a saddle, and its search for lower states, in the DFT code, 11 runs (81 atoms): 31 to 67 s each on one H100.", "r²SCAN+rVV10 points that settle a minimum, and its search for lower states, in the DFT code, 3 runs (81 atoms): 32 to 45 s each on one H100.", "r²SCAN+rVV10 single point of a clean slab, with the search for lower states, in the DFT code (80 atoms): 44 s on 16 vCPUs (AMD EPYC).", "r²SCAN+rVV10 states of a free atom in the DFT code (1 atoms): 47 s on 8 vCPUs (AMD EPYC).", "r²SCAN+rVV10 single point of a clean slab, for its band edges, in the DFT code (80 atoms): 6 s on one H200.", "rev-vdW-DF2 relaxation of a clean slab, 2 runs (80 atoms): 25 to 51 s each on 16 vCPUs (AMD EPYC).", "rev-vdW-DF2 points that settle a minimum, and its search for lower states, in the DFT code, 3 runs (81 atoms): 27 to 47 s each on one H100.", "PBEsol relaxation of a clean slab, 2 runs (80 atoms): 16 to 35 s each on 16 vCPUs (AMD EPYC).", "PBEsol points that settle a minimum, and its search for lower states, in the DFT code, 8 runs (81 atoms): 19 to 33 s each on one H100.", "rev-vdW-DF2 single point of a clean slab, with the search for lower states, in the DFT code (80 atoms): 38 s on 16 vCPUs (AMD EPYC).", "rev-vdW-DF2 states of a free atom in the DFT code (1 atoms): 17 s on 8 vCPUs (AMD EPYC).", "rev-vdW-DF2 points that settle a saddle, and its search for lower states, in the DFT code (81 atoms): 36 s on one H100.", "PBEsol single point of a clean slab, with the search for lower states, in the DFT code (80 atoms): 31 s on 16 vCPUs (AMD EPYC).", "PBEsol states of a free atom in the DFT code (1 atoms): 8 s on 8 vCPUs (AMD EPYC).", "PBEsol points that settle a saddle, and its search for lower states, in the DFT code, 8 runs (81 atoms): 25 to 73 s each on one H100.", "PBEsol single points that steer the search in the DFT code, 34 runs (81 atoms): 9 to 27 s each on one H100.", "HSE06+D3(BJ) single point of a clean slab, with the search for lower states, in the DFT code (80 atoms): 23 s on one H200.", "HSE06+D3(BJ) states of a free atom in the DFT code (1 atoms): 50 s on 8 vCPUs (AMD EPYC 9755).", "HSE06+D3(BJ) single point of a clean slab, for its band edges, in the DFT code (80 atoms): 9 s on one H200.", "HSE06+D3(BJ) single points, with the search for lower states, in the DFT code (81 atoms): 49 s on one H100."]}